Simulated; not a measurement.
{"formula": "V5Rh6Ge", "space_group": "Immm", "property": "Bader charges", "method": {"name": "r²SCAN, with Bader's analysis of the density", "program": "our DFT code", "known_error": "In our tests on over 100 crystals, our DFT code's and VASP's mean charges of an element differed by 0.01 e in the median, and by about 0.3 e at most, in perchlorates, where our DFT code's match a calculation with all the electrons."}, "notes": ["Sites are numbered by element in the order of the structure's list, and are given only where an element's atoms differ by 0.05 e or more.", "A Bader charge is not an oxidation state: in a salt it's usually smaller, and in an alloy it also counts how the atoms share the space.", "Our own script averages the atoms' charges, and gives any maximum of the density on a bond between two like atoms of a non-metal or metalloid to those atoms.", "Electrons between the atoms, as in an electride, count as an atom's unless the density has a maximum there.", "The remaining notes are on the crystal's structure and ground state.", "r²SCAN can give a metal moments that are too large, or that the real one lacks, and can choose the wrong order."], "values": {"mean_charges_e": {"V": 1.07, "Rh": -0.94, "Ge": 0.29}, "charges_of_unlike_sites_e": {"V1": 0.93, "V2": 1.19, "V3": 1.02, "Rh1": -0.9, "Rh2": -0.96}, "mean_basin_volumes_Å3": {"V": 9.9, "Rh": 16.9, "Ge": 12.1}}, "structure": {"cell": {"a": 3.998, "b": 6.982, "c": 11.694}, "sites": [["V", "2a", 0, 0, 0], ["V", "4i", 0, 0, 0.308], ["V", "4j", 0.5, 0, 0.1449], ["Rh", "4h", 0, 0.2184, 0.5], ["Rh", "8l", 0, 0.2708, 0.1693], ["Ge", "2d", 0.5, 0, 0.5]], "relaxed_in": "r²SCAN", "starting_structure": "a calculated one from the Alexandria database"}, "ground_state": {"method": "r²SCAN", "program": "our DFT code", "energy_above_hull_meV_per_atom": 0, "magnetic_order": "antiferromagnetic"}, "run_times": {"this_property": ["Our DFT code, r²SCAN single point with Bader charges (24 atoms, 270 k-points, spin-polarised): 1.8 min on 16 vCPUs (AMD EPYC)."]}}